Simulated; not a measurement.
{"formula": "LiTlPm2S4", "space_group": "Cmcm", "property": "band gap", "method": {"name": "HSE06, without phonons or spin–orbit coupling, but for the values that name the coupling", "program": "our DFT code", "known_error": "In our tests on six semiconductors with 4f electrons in the core, HSE06's gap was narrower than the measured one, mostly an edge of absorption, by 0.35 eV on average and by up to 0.6."}, "notes": ["HSE06's band edges were sought on its k-mesh, at points where the ground state's bands lie at or near their edges, and where its own levels pointed to a narrower gap. So a place that symmetry doesn't fix is usually taken from those bands, and is only rough.", "Real 4f levels can lie within the gap, and absorb light below it.", "Coordinates of k are in the reciprocal axes of the conventional cell.", "The remaining notes are on the crystal's structure and ground state.", "Pm is calculated as trivalent, with its 4f electrons held in the core, so their moment and levels are left out. Its PAW file is pslibrary's, regenerated with an added f projector that was set by agreement with VASP.", "The ground state's values with spin–orbit coupling are our DFT code's without it, plus the changes that VASP finds in r²SCAN, since our DFT code can't add it with our PAW files that hold 4f electrons in the core."], "values": {"band_gap_eV": 2.2, "gap_type": "indirect", "valence_top_at": "Γ", "conduction_bottom_at": "zone-boundary point k = (0, 1, 0)", "least_direct_gap_eV": 2.43, "least_direct_gap_at": "near k = (0, 0.78, 0)", "band_gap_with_spin_orbit_eV": 2.19, "least_direct_gap_with_spin_orbit_eV": 2.42}, "structure": {"cell": {"a": 4.097, "b": 13.631, "c": 14.183}, "sites": [["Li", "4c", 0, 0.1695, 0.25], ["Tl", "4c", 0, 0.8982, 0.25], ["Pm", "8f", 0, 0.3659, 0.5605], ["S", "4a", 0, 0, 0], ["S", "4c", 0, 0.5751, 0.25], ["S", "8f", 0, 0.2631, 0.1097]], "relaxed_in": "r²SCAN+rVV10", "starting_structure": "a calculated one from the Alexandria database"}, "ground_state": {"method": "r²SCAN+rVV10", "program": "our DFT code", "energy_above_hull_meV_per_atom": 17, "band_gap_eV": 1.74, "band_gap_with_spin_orbit_eV": 1.72, "magnetic_order_without_4f_moments": "none"}, "notes_on_the_results": {"notes": ["The gap with spin–orbit coupling is HSE06's, less the 0.01 eV that the coupling takes from the gap in VASP's r²SCAN on this structure. That is only an estimate. The least direct gap with it is estimated in the same way. The coupling can't be added in our DFT code, since our PAW files with 4f electrons in the core are only scalar-relativistic."]}, "run_times": {"this_property": ["Our DFT code, HSE06 single point with band energies (16 atoms, 24 k-points, bands at 3 k-points): 2.6 min on 16 vCPUs (Intel Xeon)."]}}